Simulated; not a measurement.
{"formula": "PdP2O6", "space_group": "C2/c", "property": "Seebeck coefficient against doping and temperature", "of": {"carriers": "electrons"}, "method": {"name": "Boltzmann equation at a constant relaxation time, on HSE06's bands with spin–orbit coupling, as our own script fitted them to its levels and r²SCAN's", "program": "The DFT code and BoltzTraP2 26.3.1", "known_error": "In our only tests with gaps over 1 eV in r²SCAN, on three oxides and TiCoSb, whose gaps reach 2.2 eV, it fell short of all 14 measured coefficients, typically by a third."}, "notes": ["BoltzTraP2 interpolated the bands from 67 k-points that symmetry leaves distinct, and misses further points near the edges by about 1 meV.", "Each mass is that of one parabolic band with as many electrons and the same conductivity or Seebeck coefficient.", "The values without an axis are for grains of all orientations side by side. In so low a symmetry the axes are the conductivity's principal ones, which are found anew at each doping and temperature.", "While one sign of carrier conducts, the coefficient depends on how the relaxation time changes with energy, and not on its length. The second set of values has scattering in proportion to the density of states, which in doped crystals missed measurements by more, nearly always falling short, and sometimes had the wrong sign.", "Doping only moves the Fermi level in the static crystal's bands, which is crude at 10²¹ per cm³. Phonon drag and polarons are left out, and whether the crystal can be so doped or so heated isn't calculated.", "The remaining notes are on the crystal's structure and ground state.", "In our tests on compounds of Rh, Ir, Pd, Pt or Au with oxygen or a halogen, the gap in r²SCAN was typically 30 to 50% narrower than HSE06's, which may itself be too wide."], "caution": "Some of these results are doubtful; see the notes after them.", "structure": {"cell": {"a": 8.902, "b": 12.071, "c": 4.596, "beta": 96.81}, "sites": [["Pd", "4e", 0, 0.2265, 0.25], ["P", "8f", 0.2315, 0.4235, 0.4433], ["O", "8f", 0.1053, 0.107, 0.4964], ["O", "8f", 0.1127, 0.3419, 0.5023], ["O", "8f", 0.1995, 0.4648, 0.1139]], "relaxed_in": "r²SCAN", "starting_structure": "a calculated one from the Alexandria database"}, "values": {"net_doping_per_cm3": [1e+18, 1e+19, 1e+20, 1e+21], "seebeck_coefficient_microvolt_per_K": {"300 K": [-688, -490, -294, -119], "600 K": [-766, -568, -370, -176], "900 K": [-796, -597, -399, -199]}, "seebeck_coefficient_with_scattering_by_density_of_states_microvolt_per_K": {"300 K": [-624, -426, -231, -55], "600 K": [-712, -513, -315, -122], "900 K": [-754, -556, -358, -160]}, "seebeck_coefficient_by_axis_microvolt_per_K": {"best conducting": {"300 K": [-694, -496, -301, -129], "600 K": [-776, -577, -379, -185], "900 K": [-803, -604, -406, -206]}, "second": {"300 K": [-682, -484, -288, -108], "600 K": [-755, -556, -358, -163], "900 K": [-785, -587, -388, -188]}, "third": {"300 K": [-689, -491, -294, -112], "600 K": [-768, -569, -371, -178], "900 K": [-801, -602, -404, -206]}}, "conductivity_over_relaxation_time_1e18_per_ohm_m_s": {"300 K": [0.0065, 0.065, 0.63, 5.1], "600 K": [0.0038, 0.038, 0.37, 3.2], "900 K": [0.0025, 0.025, 0.25, 2.2]}, "conductivity_over_relaxation_time_by_axis_1e18_per_ohm_m_s": {"best conducting": {"300 K": [0.0093, 0.093, 0.91, 7.5], "600 K": [0.0058, 0.058, 0.57, 5.1], "900 K": [0.004, 0.04, 0.39, 3.6]}, "second": {"300 K": [0.009, 0.09, 0.87, 6.7], "600 K": [0.0049, 0.048, 0.48, 4.0], "900 K": [0.003, 0.03, 0.3, 2.6]}, "third": {"300 K": [0.0012, 0.012, 0.12, 0.93], "600 K": [0.00069, 0.0069, 0.068, 0.58], "900 K": [0.00046, 0.0046, 0.046, 0.41]}}, "fermi_level_above_the_conduction_band_bottom_eV": {"300 K": [-0.15, -0.09, -0.02, 0.05], "600 K": [-0.36, -0.24, -0.12, 0.01], "900 K": [-0.6, -0.42, -0.24, -0.05]}, "conductivity_mass_in_electron_masses": {"300 K": [4.3, 4.4, 4.5, 5.6], "600 K": [7.5, 7.5, 7.6, 8.8], "900 K": [11, 11, 11, 13]}, "seebeck_mass_in_electron_masses": {"300 K": [4.5, 4.5, 4.5, 4.4], "600 K": [4.1, 4.1, 4.1, 3.9], "900 K": [3.5, 3.5, 3.4, 3.2]}, "highest_power_factor_over_relaxation_time_1e10_W_per_m_K2_s": {"300 K": 7.9, "600 K": 10, "900 K": 8.8}, "doping_at_that_power_factor_per_cm3": {"300 K": 5e+20, "600 K": 8e+20, "900 K": 1e+21}, "seebeck_coefficient_at_that_power_factor_microvolt_per_K": {"300 K": -167, "600 K": -191, "900 K": -199}, "gap_of_these_bands_eV": 3.87}, "ground_state": {"method": "r²SCAN", "program": "dft", "energy_above_hull_meV_per_atom": 29, "magnetic_order": "none"}, "notes_on_the_results": {"notes": ["The bands are r²SCAN's, corrected by a fit to HSE06's own levels at 39 k-points. Near the edges the fit misses a point that is left out of it by about 3 meV, on average.", "The bands have a gap of 3.87 eV, against a gap of 2.08 eV in r²SCAN with spin–orbit coupling.", "Within 0.3 eV of their bottom, the conduction bands have minima at Γ (one valley) and at the zone-boundary point k = (0, 1, 0.5) (one valley, 0.15 eV higher). Here k is in the reciprocal axes of the conventional cell. Valleys with a barrier of under 15 meV between them count as one.", "The highest power factor is sought among the dopings of 10¹⁷ to 10²¹ per cm³ that give the coefficient the carriers' own sign, and leave the Fermi level within 0.5 eV of the gap. At 900 K it is still rising at one of those limits.", "The remaining notes are on the crystal's structure and ground state.", "The crystal lies 29 meV per atom above another structure of this formula, a measured one (COD 1530535) in space group Pmna."]}, "run_times": {"this_property": ["r²SCAN+SOC single point with band energies, 4 runs (18 atoms, 45 k-points): from 8 s (bands at 9 k-points) to 18 s (bands at 54 k-points) on 16 vCPUs, summing to 47 s.", "Gaussian-process model of a hybrid's correction to the bands, 3 runs: 1 to 2 s each on 4 vCPUs (AMD EPYC), summing to 5 s.", "HSE06+SOC single point with band energies, 2 runs (18 atoms, 16 k-points, light settings): 2.2 min (bands at 12 k-points) and 2.4 min (bands at 18 k-points) on 16 vCPUs (Intel Xeon).", "BoltzTraP2, band interpolation and Boltzmann transport (18 atoms, 10 bands, 67 irreducible k-points): 5 s on 4 vCPUs (AMD EPYC).", "BoltzTraP2, band interpolation and search for valleys (18 atoms, 10 bands, 67 irreducible k-points): 2 s on 4 vCPUs (AMD EPYC).", "Together these used 87 vCPU-minutes."]}}